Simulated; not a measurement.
{"formula": "KPb2Cl5", "space_group": "P2_1/c", "property": "the elastic constants, and the bulk, shear and Young's moduli, in HSE06", "method": {"name": "small strains in HSE06, starting from the crystal as relaxed in HSE06", "program": "dft", "run_in": "HSE06", "as_run": ["The DFT code strained the relaxed crystal in HSE06. Its stresses are corrected for a coarse k-mesh by runs of r²SCAN."], "by_quantity": ["bulk modulus: HSE06, Hill's mean"], "in_general": "The crystal is relaxed in HSE06, with D3 dispersion if its ground state is in HSE06+D3 or has layers, chains or molecules, and strained slightly along each independent direction, in its magnetic order. Each cell's atoms are relaxed on a coarse k-mesh, and r²SCAN's change of stress on a fine one corrects for that, except in magnetic, correlated or nearly gapless insulators. The moduli are Hill's means at 0 K. The DFT code relaxes the crystal and each strained cell's atoms, and gives the stresses. Our own scripts combine them and fit the constants."}, "notes": ["The DFT code strained the relaxed crystal in HSE06. Its stresses are corrected for a coarse k-mesh by runs of r²SCAN."], "structure": {"cell": {"a": 8.906, "b": 8.146, "c": 12.665, "beta": 90.33}, "sites": [["K", "4e", 0.0125, 0.0474, 0.3274], ["Pb", "4e", 0.243, 0.5631, 0.4958], ["Pb", "4e", 0.5137, -0.0138, 0.3261], ["Cl", "4e", 0.0399, 0.1769, 0.0787], ["Cl", "4e", 0.2641, 0.6871, 0.7169], ["Cl", "4e", 0.26, 0.1458, 0.8104], ["Cl", "4e", 0.2824, 0.5433, 0.9968], ["Cl", "4e", 0.4588, 0.1612, 0.1025]], "relaxed_in": "HSE06", "starting_structure": "a measured one from the Crystallography Open Database"}, "values": {"bulk_modulus_in_HSE06_in_GPa": 17, "shear_modulus_in_HSE06_in_GPa": 10, "Young's_modulus_in_HSE06_in_GPa": 25}, "notes_on_the_results": {"notes": ["Elastic constants in GPa (atoms relaxed under strains of about 1%, x along a and y in the plane of a and b): C₁₁ = 36.1, C₁₂ = 10.4, C₁₃ = 15.4, C₂₂ = 20.1, C₂₃ = 10.4, C₃₃ = 36.7, C₄₄ = 10.9, C₅₅ = 9.8, C₆₆ = 12.2, C₁₅ = 3.2, C₂₅ = 1.7, C₃₅ = 1.2, C₄₆ = 0.2.", "A polycrystal, by Hill's mean: bulk modulus 17.2 GPa, shear modulus 10.1 GPa, Young's modulus 25.3 GPa, Poisson's ratio 0.25.", "Held at HSE06's lattice and not its own, and with its atoms relaxed, r²SCAN gives a bulk modulus of 19.0 GPa and a shear modulus of 10.8 GPa."]}, "run_times": {"this_calculation": ["r²SCAN relaxation in a fixed cell for the elastic constants, 9 runs (32 atoms, 24 k-points): from 63 s (6 steps) to 4.0 min (9 steps) on 16 vCPUs, summing to 17 min.", "HSE06 relaxation in a fixed cell for the elastic constants, 8 runs (32 atoms, 2 k-points): from 6.7 min (8 steps) to 17 min (7 steps) on 16 vCPUs, summing to 86 min.", "r²SCAN single point for the elastic constants, 8 runs (32 atoms, 2 k-points): 6 to 14 s each on 4 vCPUs, summing to 77 s.", "r²SCAN single point for the elastic constants, 8 runs (32 atoms, 24 k-points): 9 to 14 s each on 16 vCPUs, summing to 92 s.", "Together these used 28 vCPU-hours."]}}